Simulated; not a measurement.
{"formula": "K2LaPuSe4", "space_group": "P2/m", "property": "orbital make-up of the electronic states", "method": {"name": "r²SCAN+rVV10, with Löwdin's projections of the states", "program": "our DFT code", "known_error": "In our tests on 61 crystals, our DFT code and VASP agreed within 0.05 eV on a centre and 1 point on a share nine times in ten, but another choice of orbitals often changes a share by 10 to 60% of itself, and typically moves a centre by 0.1 eV, or by 0.3 for an early metal's d and 0.7 for a metal's p."}, "notes": ["Our DFT code projects the states on free atoms' orbitals, made orthogonal by Löwdin's method, and our own script averages over energy, so counts and shares are approximate.", "A shell's centre is the mean energy of the middle 80% of its filled states, over all its element's atoms, and its marks are the means around their 10% and 90% points. Its count includes its share of the bonds, so a formally empty shell has one too.", "Energies are from the valence-band top, and states are counted down to −12 eV, or −17 for K 3p, La 5d, Pu 6d and Se 4p. A shell may have gaps between its marks, so its centre is a mean and needn't be a level. Weight in a distant band can pull a mark far out, and the centre too.", "In reality the 5f states of Pu are much changed by spin–orbit coupling and by correlation, which are left out, so their figures are only a rough guide.", "The shares of the highest filled and the lowest empty state are means over any states that are degenerate with them. Those within 0.3 eV can differ, since a flatter band nearby can outweigh that state.", "The rest of the states lies in shells that aren't named, such as most elements' outer s, or in no orbital, as between the atoms. Most metals' empty p shells aren't projected on, so their neighbours' counts and shares take in part of that weight.", "The d shells of La and Pu are wide enough to take in part of the neighbours' states, so their weight in the filled states can be too high.", "The f shell of La is empty in the free atom, so its count is mixed in from other states, and its weight in the filled states depends much on the projection.", "These states are calculated without spin–orbit coupling, which would split Se 4p.", "The remaining notes are on the crystal's structure and ground state.", "A partly filled 5f shell has several states in r²SCAN, and a calculation can end in one that is up to 0.1 eV per atom above the lowest, with another gap and another ranking of the magnetic orders.", "r²SCAN puts the filled 5f levels of plutonium too high and the empty ones too low, so the real gap may be much wider than r²SCAN's.", "With spin–orbit coupling a gap in r²SCAN+rVV10 is usually too narrow, so it needn't be nearer the real one than the gap without.", "r²SCAN+rVV10 can choose the wrong magnetic order, or give one to a crystal that really has none."], "caution": "The crystal's structure or ground state is in some doubt; see the notes after the results.", "values": {"filled_shells": {"K 3p": {"electrons_per_atom": 6.0, "centre_eV": -13.9, "lower_mark_eV": -14.0, "upper_mark_eV": -13.7}, "La 5d": {"electrons_per_atom": 1.7, "centre_eV": null, "lower_mark_eV": null, "upper_mark_eV": -1.8}, "La 4f": {"electrons_per_atom": 0.2, "centre_eV": -1.72, "lower_mark_eV": -2.8, "upper_mark_eV": -1.0}, "Pu 6d": {"electrons_per_atom": 2.0, "centre_eV": null, "lower_mark_eV": null, "upper_mark_eV": -2.0}, "Pu 5f": {"electrons_per_atom": 5.3, "centre_eV": -0.66, "lower_mark_eV": -1.9, "upper_mark_eV": -0.1}, "Se 4p": {"electrons_per_atom": 4.8, "centre_eV": -2.24, "lower_mark_eV": -3.2, "upper_mark_eV": -1.4}}, "shares_within_0.3_eV_of_the_valence_band_top_percent": {"Pu 5f": 92, "Se 4p": 6, "La 5d": 1, "the rest": 1}, "shares_within_0.3_eV_of_the_conduction_band_bottom_percent": {"Pu 5f": 88, "Se 4p": 6, "Pu 6d": 2, "La 5d": 2, "La 4f": 1, "the rest": 2}, "shares_of_the_highest_filled_state_percent": {"Pu 5f": 66, "Se 4p": 30, "La 4f": 2, "the rest": 1}, "shares_of_the_lowest_empty_state_percent": {"Pu 5f": 93, "La 5d": 5, "Se 4p": 1, "the rest": 1}, "other_spins_edge_below_the_valence_band_top_eV": 1.15, "other_spins_edge_above_the_conduction_band_bottom_eV": 0.83, "top_and_bottom_have_opposite_spins": false}, "structure": {"cell": {"a": 7.566, "b": 4.349, "c": 7.932, "beta": 108.52}, "sites": [["K", "1a", 0, 0, 0], ["K", "1e", 0.5, 0.5, 0], ["La", "1f", 0, 0.5, 0.5], ["Pu", "1g", 0.5, 0, 0.5], ["Se", "2m", 0.2438, 0, 0.715], ["Se", "2n", 0.2689, 0.5, 0.289]], "relaxed_in": "r²SCAN+rVV10", "starting_structure": "a calculated one from the Alexandria database"}, "ground_state": {"method": "r²SCAN+rVV10", "program": "our DFT code", "energy_above_hull_meV_per_atom": 2, "magnetic_order": "ferromagnetic", "kind_of_order_is_decided_in_this_method": false}, "notes_on_the_results": {"notes": ["Part of La 5d lies far down, among the s bands, which pull its lower mark down to −10.9 eV, and can pull its centre too, which comes out at −3.26 eV, so neither is given as a value.", "Part of Pu 6d lies far down, among the s bands, which pull its lower mark down to −12.3 eV, and can pull its centre too, which comes out at −4.19 eV, so neither is given as a value.", "The highest energy at which K 3p holds most of the states is −13.72 eV, and the next band begins 0.90 eV above that.", "The remaining notes are on the crystal's structure and ground state.", "The ground state's moments on plutonium are the spins alone, without the orbital moments that spin–orbit coupling brings. The real moments on plutonium, and their order, may be quite different, or they may vanish.", "The magnetic order is undecided, since the lowest states are too close to rank with confidence."]}, "run_times": {"this_property": ["Our DFT code, r²SCAN+rVV10 single point with density of states (8 atoms, 112 k-points, 832-point k-mesh for the density of states, spin-polarised): 2.0 min on 16 vCPUs (Intel Xeon)."]}}